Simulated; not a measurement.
{"material": "I-42d SiO₂(110) on Fm-3m NiSi₂(111)", "what": "A dielectric film's permittivity, and the inverse capacitance of its ideal interface, calculated in r²SCAN+rVV10", "check_against_measurements": "The interface capacitance from this method failed its check against measurements, so it is only an ideal, abrupt interface's and shouldn't be taken for a real device's. On six measured capacitors it did worse than guessing, being about 60 m²/F too low for two of amorphous Al₂O₃, for which sapphire stood in, and from 7 too low to 9 too high for the others. The permittivities were far better than guessing, but also missed the bars that were set beforehand: the static one through a few crystals with soft modes, and the electronic one narrowly.", "cell": {"method": "Both lattices are from r²SCAN+rVV10 in VASP, and the electrode is strained to fit the film. This is the pair's smallest fit, whose faces needn't be those that would grow. The learned potential PET-MAD, with D3's dispersion, relaxed 32 placings and chose the endings and how the two lie. r²SCAN+rVV10 in our DFT code then relaxed the stack to 0.01 eV/Å, within any symmetry that it nearly had, and with the electrode's last 3 Å held where that potential left it. The DFT runs have no spin. It wasn't searched for unstable modes, and nothing tests whether the two would react.", "film": {"bulk_lattice_lengths_A": [4.886, 4.886, 7.298], "atoms": 78, "thickness_between_outer_atoms_A": 22.4, "plane_at_the_interface_before_relaxing": "2 Si and 2 O"}, "electrode": {"bulk_lattice_lengths_A": [5.375, 5.375, 5.375], "atoms": 48, "thickness_between_outer_atoms_A": 10.9, "plane_at_the_interface_before_relaxing": "4 Si", "strain_in_the_plane": "+5.0% and −4.0%"}, "shortest_distance_across": "1.67 Å, from the electrode's Si to the film's O"}, "with_frozen_ions": {"method": "r²SCAN+rVV10, with electrons and then holes drawn in by a charged sheet over the film. The ions are frozen.", "program": "our DFT code", "no_value": "The gate changed the filling of the film's own levels by more than our limit, which is 2% of the added carriers, with both electrons and holes. That says nothing of a real stack's leakage, since this functional's gaps are too narrow and the levels may belong to the film's cut faces."}, "bulk_crystal": {"method": "The dielectric response of the film's bulk crystal in r²SCAN+rVV10, along the film's normal, at 0 K and in a fixed cell", "program": "our DFT code", "known_error": "Against measurements, the electronic value was 5% too high on average (41 crystals). The static one was a median of 5% off (43), but up to 60% too high where a mode is soft, and over three times too high in rutile.", "pressure_at_this_lattice_GPa": -0.3, "static_permittivity": 3.75, "electronic_permittivity": 2.2}, "structure": {"about": "As relaxed above. The first 78 atoms are the film's.", "cell_in_the_plane_A": [[4.75, 5.017], [-5.3, 5.017]], "symbols": "O Si O O Si O O Si O O Si O O Si O O Si O O Si O O Si O O Si O O Si O O Si O O Si O O Si O O Si O O Si O O Si O O Si O O Si O O Si O O Si O O Si O O Si O O Si O O Si O O Si O O Si O Si Ni Si Si Ni Si Si Ni Si Si Ni Si Si Ni Si Si Ni Si Si Ni Si Si Ni Si Si Ni Si Si Ni Si Si Ni Si Si Ni Si Si Ni Si Si Ni Si Si Ni Si Si Ni Si", "positions_A": "4.94 4.25 40.73; 5.41 4.86 39.42; -0.02 1.23 38.83; -0.85 3.70 38.79; -0.49 2.38 37.87; -2.09 7.49 37.20; 0.63 2.82 36.79; -3.23 7.73 36.09; 2.41 4.10 35.34; -3.19 6.52 35.02; -3.19 5.04 34.40; 0.47 4.74 33.73; 2.95 4.76 32.84; -5.54 5.02 32.46; 0.00 1.53 32.00; -0.44 4.06 31.36; -0.44 2.54 30.81; -2.20 7.30 30.32; 0.59 2.44 29.57; 2.12 2.57 29.07; 2.43 4.04 28.50; -2.93 6.51 27.89; -3.09 4.98 27.43; 0.51 4.70 26.86; 3.01 4.85 26.02; -5.50 4.99 25.57; 0.16 1.47 25.05; -0.30 4.00 24.44; -0.32 2.49 23.89; -2.15 7.19 23.33; 0.65 2.47 22.60; 2.18 2.45 22.08; 2.62 3.85 21.40; -3.03 6.31 20.98; -2.65 4.81 20.54; 1.34 4.65 19.23; 3.93 5.13 19.48; -4.80 5.04 18.54; 1.24 1.49 18.31; -2.97 5.32 39.34; -1.49 5.11 39.00; -0.49 6.31 38.78; 0.07 8.89 38.07; -0.53 7.49 37.62; -1.85 2.04 37.07; 0.36 6.97 36.37; -2.90 2.40 35.90; -2.83 3.98 35.57; 2.20 6.59 34.55; 2.00 5.04 34.11; -4.64 4.72 33.77; -2.11 4.92 33.21; -0.63 5.07 32.60; -0.40 6.58 32.08; -0.41 9.06 31.24; -0.68 7.52 30.80; -1.91 2.14 30.30; 0.31 7.15 29.58; -2.94 2.46 29.09; -2.81 4.01 28.69; 2.16 6.56 27.81; 2.03 5.04 27.29; -4.58 4.69 26.87; -2.05 4.67 26.24; -0.57 4.97 25.69; -0.44 6.51 25.21; -0.46 8.98 24.37; -0.66 7.44 23.91; -1.80 2.02 23.45; 0.40 7.06 22.76; 1.91 7.34 22.25; -2.68 3.87 21.84; 2.22 6.42 20.97; 2.53 5.00 20.28; -3.68 4.24 19.43; -1.14 4.84 19.97; -0.14 5.09 18.73; -0.07 6.70 18.37; 1.03 5.90 6.00; -2.19 2.50 6.76; 0.40 7.89 7.49; -2.21 2.48 9.04; 0.39 7.88 9.81; 0.88 5.75 10.58; 0.35 7.85 12.13; 0.82 5.71 12.88; -2.38 2.30 13.73; 0.72 5.66 15.22; -2.43 2.23 16.00; 0.15 7.45 16.89; -1.62 8.41 6.00; -4.84 5.01 6.76; 3.05 5.38 7.49; -4.86 5.00 9.04; 3.04 5.37 9.81; -1.77 8.26 10.58; 2.99 5.33 12.14; -1.80 8.23 12.88; -5.03 4.76 13.82; -1.85 8.16 15.26; -5.06 4.62 16.25; 2.78 5.13 16.65; -2.67 4.65 6.00; -1.14 6.27 6.76; -3.30 6.64 7.49; -1.16 6.24 9.05; -3.31 6.63 9.83; -2.84 4.48 10.61; -3.35 6.58 12.15; -2.88 4.43 12.95; -1.33 6.09 13.61; -2.93 4.37 15.36; -1.47 6.03 15.83; -3.53 6.52 16.73; -0.02 2.14 6.00; 1.51 3.76 6.76; -0.65 4.13 7.49; 1.49 3.74 9.05; -0.67 4.10 9.85; -0.18 1.95 10.63; -0.72 4.04 12.18; -0.21 1.88 12.98; 1.34 3.57 13.62; -0.26 1.84 15.35; 1.28 3.55 15.84; -0.83 3.95 16.75"}, "run_times": ["structure search with the learned potential PET-MAD and D3 (126 atoms): 257 s on 16 vCPUs (Intel Xeon).", "r²SCAN+rVV10 relaxation of the stack in our DFT code (126 atoms): 966 s on 16 vCPUs (AMD EPYC).", "r²SCAN+rVV10 gating of the stack with frozen ions in our DFT code, 2 runs (126 atoms): 608 to 663 s each on 16 vCPUs (AMD EPYC).", "r²SCAN+rVV10 dielectric response of the bulk crystal in our DFT code (6 atoms): 30 s on 16 vCPUs (AMD EPYC)."]}